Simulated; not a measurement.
{"formula": "C18H12Lu2O14", "space_group": "P-1", "property": "point defect", "of": {"defect": "S on O's site", "site": ["O", "2i", 0.2471, 0.9887, 0.6062]}, "method": {"name": "r²SCAN+rVV10 supercell at one k-point, searched from several starting structures in PBEsol, relaxed in VASP, given its energies by single points in our DFT code, corrected for its size, and set against HSE06's band edges", "program": "VASP 6.6.1 for the supercells' structures, with our DFT code for their energies, our DFT code for the band edges and the permittivity, and pydefect 0.10.1 for the correction", "known_error": "This sort of defect wasn't checked systematically, but donors' levels deeper than 0.1 eV were 0.4 eV from measured ones on average, and anion vacancies' 0.6 eV; formation energies were 0.5 eV off for Schottky and Frenkel pairs, nearly all in halides, and a like calculation of neutral oxygen vacancies was 0.8 eV off. All those tests but the oxygen vacancies' had VASP's energies for the supercells, and not our DFT code's. The cells weren't relaxed again in our DFT code, which would usually change the energies only slightly. A capture's relaxation and emission peak are more sensitive to that."}, "notes": ["The remaining notes are on the crystal's structure and ground state.", "The gap in r²SCAN+rVV10 is typically 20 to 30% too narrow, by our tests."], "caution": "Some of these results are doubtful; see the notes after them.", "values": {"host_band_gap_eV": 4.33, "stable_charges": [1, 0], "transition_levels": [{"charges": "+1/0", "above_valence_band_eV": 0.79, "below_conduction_band_eV": 3.54}], "formation_energy_with_fermi_level_at_valence_band_top_eV": {"+1": 0.19, "0": 0.98}, "formation_energy_with_fermi_level_in_mid_gap_eV": 0.98, "growth_for_these_energies": {"chemical_potentials_from_elements_at_0_K_eV": {"S": 0.0, "O": -2.08}, "in_equilibrium_with": ["the phases into which the crystal would decompose, in its place", "elemental C", "elemental S", "solid CO₂ from the Materials Project", "solid H₂O from the Materials Project"]}, "unpaired_electrons": {"+1": 1, "0": 0}, "capture_of_a_carrier": {"charge_before": 1, "captures": "electron", "zero_phonon_line_eV": 3.54, "relaxation_energy_eV": 0.75, "mean_phonon_energy_meV": 77, "huang_rhys_factor": null, "classical_barrier_to_nonradiative_capture_eV": null, "emission_peak_if_radiative_eV": 2.79, "emission_width_at_300_K_eV": 0.59}}, "structure": {"cell": {"a": 6.957, "b": 7.426, "c": 10.077, "alpha": 74.88, "beta": 71.67, "gamma": 87.99}, "sites": [["Lu", "2i", 0.1886, 0.2836, 0.4863], ["H", "2i", 0.228, 0.4101, 0.1489], ["H", "2i", 0.182, 0.8046, 0.0889], ["H", "2i", 0.3398, 0.3887, 0.8959], ["H", "2i", 0.276, 0.6606, 0.332], ["H", "2i", 0.4314, 0.8085, 0.8497], ["H", "2i", 0.4937, 0.5859, 0.333], ["C", "2i", 0.0639, 0.4905, 0.8565], ["C", "2i", 0.126, 0.4659, 0.7077], ["C", "2i", 0.1281, 0.4477, 0.0839], ["C", "2i", 0.1913, 0.4373, 0.9415], ["C", "2i", 0.212, 0.9886, 0.2794], ["C", "2i", 0.3222, 0.8888, 0.0496], ["C", "2i", 0.3602, 0.997, 0.1339], ["C", "2i", 0.4176, 0.9285, 0.5575], ["C", "2i", 0.4613, 0.8909, 0.9161], ["O", "2i", 0.0317, 0.5374, 0.6193], ["O", "2i", 0.1117, 0.8344, 0.3485], ["O", "2i", 0.198, 0.1291, 0.3273], ["O", "2i", 0.2471, 0.9887, 0.6062], ["O", "2i", 0.2672, 0.357, 0.6723], ["O", "2i", 0.3583, 0.5502, 0.3346], ["O", "2i", 0.4707, 0.7638, 0.5921]], "relaxed_in": "r²SCAN+rVV10", "starting_structure": "a measured one from the Crystallography Open Database"}, "ground_state": {"method": "r²SCAN+rVV10", "program": "our DFT code", "energy_above_hull_meV_per_atom": 130, "magnetic_order": "none"}, "notes_on_the_results": {"notes": ["Charges from +2 to −2 were calculated, in a supercell of 92 atoms whose images lie 10.0 Å apart. There, at one mean-value k-point, away from Γ, VASP relaxed 17 defect structures with PBEsol, and then, with r²SCAN+rVV10, the best at each charge that the defect held. A relaxation stops, often at its first step in the second functional, once it is predicted to gain under 4 meV more in the first or 8 meV in the second, and that gain is counted. One that runs out of steps may have up to 50 meV left. The size correction (after Kumagai and Oba) uses a static permittivity of 4.1 to 5.9 by axis. Of three sites it is on the one that is lowest at a charge of 0, by 0.58 and 0.67 eV in PBEsol. Its other charges were started only there, and on another site its levels may differ. Of the seven sites that O has, only three were calculated.", "Aligned by the mean electrostatic potential, HSE06's valence-band top lies 0.66 eV below r²SCAN+rVV10's, and its conduction-band bottom 0.38 eV above r²SCAN+rVV10's, whose gap is 3.29 eV with the supercell's settings. Unless it is said below, a deep level stays put while those edges move, so its depth changes by that edge's shift.", "The formation energies and levels are from single points in our DFT code with r²SCAN+rVV10, at the same k-point, on the structures that VASP relaxed: the perfect cell's and the defect's at charges of +2, +1 and 0. The elements' energies are our DFT code's too, as the chemical potentials are. The structures, the spins, the orbitals that decide which states count and the relaxation that follows a capture are VASP's. So are r²SCAN's own gap and band edges above, and the energy by which the perfect crystal traps a carrier, which therefore compares only roughly with the energies here.", "At a charge of 0, it has 1 C at 1.65 Å, where O had 1 C at 1.25 Å, and lies 0.7 Å off the site. At a charge of +1, with one unpaired electron and 66% of the atoms' spin on one S, it has 1 C at 1.69 Å, where O had 1 C at 1.25 Å, and lies 1.0 Å off the site.", "By these energies the crystal can't form from H₂ and O₂ at 1000 K and 1 bar (−0.71 eV for H and −1.10 eV for O), so, of the growths that its competing phases allow, the one that needs the least of those gases is taken, whether or not it is the best. These energies put the crystal 130 meV per atom above its competing phases of other formulas, so it is taken as level with them, which narrows the chemical potentials' range or fixes them.", "At a charge of +1 the defect can capture an electron from the conduction-band bottom, which frees 3.54 eV. The atoms then move, by 3.5 amu^½ Å in mass-weighted distance, and give 0.75 eV to phonons, so the emission peaks at 2.79 eV. Of that relaxation, 0.27 eV is the correction for the cell's size, mostly for the ions' polarisation beyond it. The motion and its forces are only those within the cell. By the forces that set off that motion, the phonons' mean energy is 77 meV. That makes the band 0.57 eV wide at half its height in the cold, and 0.59 eV at 300 K. The classical barrier to capture and the Huang–Rhys factor are too sensitive to the small forces that were left on the initial structure to be given. Any error in HSE06's gap passes into these energies. Stiff modes rule the phonons' mean energy, and far softer ones the atoms' motion, so a Huang–Rhys factor made from that energy couldn't be trusted. The electron is taken from its band's edge, though by this method it first traps itself in this crystal, by perhaps 0.57 eV, which would lower the zero-phonon line by as much. In our tests in GaN, this method's emission peaks were 0.15 to 0.9 eV too low.", "No growth is in equilibrium with so unstable a crystal. Its own atoms' chemical potentials are on average 0.13 eV higher than those that are used, and one element's may be many times that, which would shift the formation energies, but not the levels. The supercell's shape and volume were held, and the strain around this S reaches its images, so the formation energies may be too high or too low.", "By this method, the last hole at a charge of +1 is bound hardly more deeply, if at all, than one that traps itself in the perfect crystal, which gains 1.21 eV with its self-interaction avoided. So it may belong or pass to the host, and that charge may not be stable. An electron that might trap itself beside it wasn't sought. Only the nearest neighbours are listed, so longer bonds may be left out. HSE06 often makes so wide a gap too narrow, by a few tenths of an eV or, in the widest, by over 2 eV, so levels may lie further from one edge or both than is given, and one just inside the true gap may be missed. The edges' error also passes into the formation energies of charged states, and of those with a shallow or localised carrier.", "At one or more charges, the potentials at the distant atoms, on which the correction for the supercell's size is aligned, disagree among themselves. So that correction is unusually uncertain there, and the values that it's likeliest to spoil aren't given."]}, "run_times": {"this_property": ["Our DFT code, r²SCAN single point, 2 runs (46 atoms): 8 s (24 k-points) and 24 s (100 k-points) on 16 vCPUs (AMD EPYC).", "Our DFT code, r²SCAN single point with band energies, 3 runs (46 atoms, 24 k-points): from 16 s (bands at 15 k-points) to 28 s (bands at 108 k-points) on 16 vCPUs, summing to 61 s.", "Our DFT code, HSE06 single point with band energies (46 atoms, 12 k-points, bands at 3 k-points): 2.6 min on 16 vCPUs (AMD EPYC).", "Our DFT code, r²SCAN single point with band energies (46 atoms, 48 k-points, bands at 4 k-points): 8 s on 16 vCPUs (AMD EPYC).", "Our DFT code, r²SCAN DFPT Γ-point phonons, permittivity and Born charges with their ground state (46 atoms, 24 k-points, further k-points of its own for the field's response): 4.3 min on 16 vCPUs (Intel Xeon).", "pydefect, finite-size charge corrections, 15 runs: 1 to 4 s each on 4 vCPUs, summing to 34 s.", "Our DFT code, r²SCAN+rVV10 single point, 4 runs (92 atoms, 1 k-point): from 21 s to 30 s (spin-polarised, charged cell) on 4 vCPUs (Intel Xeon), summing to 98 s.", "Our DFT code, r²SCAN+rVV10 single point with band energies (46 atoms, 48 k-points, bands at 4 k-points): 91 s on 4 vCPUs (Intel Xeon).", "Its runs, timed or not, include those on the perfect crystal, and any on an element, but not those behind its hull of competing phases."]}}